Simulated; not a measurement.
{"material": "amorphous Hf₅₂Zr₃₁Si₁₇ oxide", "family": "optical oxide films and glasses", "design": {"base": "Hf", "second": "Si", "second_percent": 17, "third": "Zr", "third_percent": 31, "fourth": null, "fourth_percent": 0}, "nominal_atomic_percent": {"Hf": 17.33, "O": 66.67, "Si": 5.67, "Zr": 10.33}, "method": "One cell of this glass, which learned potentials quenched from the melt and DFT then relaxed. One cell's values scatter about the glass's. Springs kept the hot anions from pairing. So fast a quench leaves more disorder than a real glass has, and the composition may really crystallise or unmix. VASP then calculated the cells in r²SCAN+rVV10 at one k-point, without spin. A cell counts as relaxed if no force is over 0.15 eV/Å. A learned potential proposes how the ions follow a strain or a field, and directions in which it slides are pinned. That can leave one cell's modulus a fifth too high. The moduli are Voigt's averages, an upper bound. Neighbours are counted within 1.32 times the cation's usual distance to its three nearest anions, and their means are over the cations. The mean bond length averages each kind of bond's median. The formation energy is from the elements' crystals and molecules, whose runs had their own cutoff and k-meshes, with no correction. The electrons' responses are plain r²SCAN's. The spectrum is of independent electrons on a finer mesh, with the empty bands raised by HSE06's shift. Tauc's line is fitted where α is 30,000 to 200,000 per cm, and no gap is given where it ends well below the cells' lowest transitions. The index is at 633 nm, from ε∞ in a finite field, with that spectrum's dispersion.", "check_against_measurements": {"summary": "Against measurements on dense films and bulk glasses of oxides and oxynitrides, this method's mean error, and its root-mean-square error in a change, were: density 1% low and 5% (45 cases); Young's modulus 18% low and 21% (29 cases); index 1% high and 3% (34 cases); dielectric constant κ 3% low and 37% (76 cases); Tauc gap 13% low and 23% (31 cases, and 1 with no value). Over amorphous materials of all sorts, they were 1% high and 2% for 50 bond lengths, and 1% high and 13% for 53 coordination numbers. No formation energy or thermal conductivity was compared.", "properties": {"density": {"bar": "met", "least_change_taken_as_resolved": "12%"}, "Young's modulus": {"bar": "missed, with an error in a change of 21% (23% among films), against a bar of 11% and 64% for predicting no change", "least_change_taken_as_resolved": "26%"}, "refractive index": {"bar": "missed, with an error in a change of 4.1% among films, against a bar of 3.5% and 19% for predicting no change", "least_change_taken_as_resolved": "7%"}, "dielectric constant κ": {"bar": "missed, with an error in a change of 37% (45% among films), against a bar of 15% and 90% for predicting no change", "least_change_taken_as_resolved": "57%"}, "Tauc gap": {"bar": "missed, with an error in a change of 23%, against a bar of 9% and 39% for predicting no change", "least_change_taken_as_resolved": "26%"}, "mean bond length": {"bar": "missed, with an error in a change of 2.7% among films, against a bar of 2% and 22% for predicting no change", "least_change_taken_as_resolved": "4%"}, "mean coordination number": {"bar": "missed, with an error in a change of 13% (15% among films), against a bar of 10% and 69% for predicting no change", "least_change_taken_as_resolved": "17%"}}}, "known_limit": "In the comparison with measurements, five of nine films with much La or Zr had a calculated κ of 1.6 to 1.8 times the measured one, though two of LaLuO₃ had a third too little. So a rise in κ that comes from adding either may not be real.", "atoms_in_the_cell": {"Hf": 17, "O": 66, "Si": 6, "Zr": 10}, "density_g_per_cm3": 7.019, "youngs_modulus_gpa": 118.302, "mean_coordination": 5.909, "mean_bond_length_angstrom": 2.045, "formation_energy_ev_per_atom": -3.546, "static_dielectric_constant": 18.006, "refractive_index": 2.03, "tauc_gap_ev": 5.486, "bulk_modulus_gpa": 120.047, "shear_modulus_gpa": 44.283, "electronic_dielectric_constant": 4.004, "hse06_gap_between_levels_at_gamma_ev": 5.277, "failures": [], "structure_from_the_learned_potential": {"cubic_cell_side_angstrom": 10.699, "positions_angstrom": {"Hf": [[8.92, 9.063, 9.585], [0.926, 10.679, 0.923], [7.75, 7.732, 2.556], [6.221, 0.731, 1.884], [5.651, 5.629, 1.334], [10.089, 5.219, 4.602], [10.305, 6.81, 7.989], [4.272, 4.813, 4.21], [3.491, 3.264, 1.595], [9.064, 1.189, 6.466], [5.357, 7.876, 8.149], [5.862, 0.059, 5.744], [4.605, 8.195, 4.29], [2.691, 6.558, 6.672], [1.542, 9.882, 6.258], [4.023, 8.582, 0.819], [0.201, 7.563, 1.012]], "O": [[10.025, 10.69, 10.269], [6.895, 8.666, 9.461], [4.12, 7.853, 6.393], [1.339, 7.952, 7.271], [8.367, 4.016, 4.9], [1.836, 0.919, 2.459], [1.41, 3.405, 1.641], [8.107, 3.637, 10.036], [10.547, 9.444, 2.074], [5.881, 4.181, 2.986], [7.76, 1.893, 2.588], [5.706, 9.774, 7.494], [7.358, 4.505, 7.628], [6.39, 8.858, 4.814], [4.348, 6.733, 0.173], [3.939, 9.992, 5.187], [7.198, 1.175, 0.079], [8.104, 6.515, 4.199], [4.335, 1.483, 1.789], [10.638, 7.988, 9.699], [1.394, 8.819, 4.516], [2.64, 10.602, 7.663], [5.679, 3.917, 5.576], [7.944, 10.421, 5.767], [5.601, 0.777, 3.857], [4.92, 3.438, 8.062], [1.639, 2.648, 7.772], [6.298, 5.63, 9.745], [3.171, 2.932, 3.753], [7.618, 5.683, 1.752], [3.743, 5.152, 2.279], [4.331, 1.793, 6.135], [9.138, 8.524, 7.64], [6.78, 7.177, 6.931], [4.548, 1.014, 9.117], [8.864, 7.958, 0.85], [2.993, 6.791, 4.175], [9.235, 6.272, 6.288], [5.454, 10.026, 0.589], [3.851, 6.3, 8.301], [9.933, 4.073, 2.885], [2.307, 0.392, 10.269], [0.643, 3.592, 5.044], [0.588, 5.69, 0.407], [3.994, 9.157, 9.423], [7.476, 9.864, 2.317], [10.55, 10.695, 6.763], [3.84, 9.393, 2.733], [3.129, 4.658, 5.959], [5.683, 7.56, 2.304], [1.944, 8.66, 0.868], [5.08, 3.84, 0.44], [10.174, 1.335, 1.767], [8.184, 0.389, 8.588], [6.786, 1.769, 6.697], [9.763, 1.344, 4.491], [0.605, 5.002, 7.976], [8.867, 6.054, 9.145], [0.203, 3.238, 9.986], [9.7, 2.598, 7.933], [9.065, 8.771, 3.995], [5.463, 6.294, 4.751], [2.645, 4.087, 10.373], [1.846, 0.996, 5.03], [0.384, 6.712, 3.014], [0.947, 6.302, 5.39]], "Si": [[1.115, 4.218, 0.265], [7.7, 4.948, 9.156], [1.408, 7.273, 4.139], [5.516, 2.788, 6.719], [0.363, 3.438, 8.328], [3.309, 10.674, 9.097]], "Zr": [[2.414, 2.724, 5.975], [7.878, 3.832, 2.898], [6.175, 10.646, 9.417], [9.17, 10.639, 3.062], [8.214, 8.314, 5.771], [7.109, 5.42, 5.851], [3.5, 0.6, 3.635], [4.389, 4.706, 9.415], [8.924, 1.789, 9.934], [0.539, 2.381, 3.314]]}}, "structure_relaxed_by_dft": {"cubic_cell_side_angstrom": 10.695, "positions_angstrom": {"Hf": [[8.917, 9.047, 9.602], [0.921, 10.678, 0.925], [7.732, 7.735, 2.574], [6.222, 0.713, 1.874], [5.659, 5.633, 1.332], [10.101, 5.188, 4.624], [10.303, 6.823, 7.981], [4.268, 4.804, 4.198], [3.491, 3.252, 1.591], [9.064, 1.164, 6.487], [5.338, 7.88, 8.145], [5.848, 0.063, 5.739], [4.582, 8.188, 4.291], [2.68, 6.535, 6.683], [1.576, 9.866, 6.246], [4.018, 8.58, 0.809], [0.2, 7.568, 1.014]], "O": [[10.01, 10.677, 10.277], [6.882, 8.668, 9.446], [4.085, 7.853, 6.385], [1.332, 7.954, 7.26], [8.352, 4.035, 4.88], [1.847, 0.931, 2.44], [1.409, 3.411, 1.653], [8.111, 3.638, 10.055], [10.541, 9.443, 2.072], [5.887, 4.185, 2.975], [7.762, 1.87, 2.595], [5.687, 9.772, 7.487], [7.356, 4.504, 7.629], [6.366, 8.862, 4.807], [4.35, 6.732, 0.16], [3.915, 9.99, 5.189], [7.212, 1.164, 0.08], [8.042, 6.558, 4.241], [4.343, 1.478, 1.784], [10.639, 7.99, 9.697], [1.401, 8.805, 4.504], [2.638, 10.631, 7.66], [5.681, 3.906, 5.56], [7.933, 10.411, 5.759], [5.603, 0.763, 3.847], [4.911, 3.445, 8.052], [1.654, 2.647, 7.784], [6.303, 5.617, 9.757], [3.173, 2.932, 3.749], [7.628, 5.698, 1.779], [3.753, 5.144, 2.263], [4.347, 1.78, 6.132], [9.119, 8.513, 7.646], [6.759, 7.181, 6.934], [4.562, 1.017, 9.115], [8.86, 7.967, 0.857], [2.988, 6.774, 4.136], [9.24, 6.256, 6.287], [5.449, 10.019, 0.572], [3.853, 6.302, 8.299], [9.938, 4.063, 2.899], [2.306, 0.415, 10.271], [0.643, 3.584, 5.068], [0.597, 5.697, 0.408], [3.968, 9.155, 9.414], [7.464, 9.847, 2.317], [10.567, 10.673, 6.744], [3.839, 9.393, 2.722], [3.123, 4.648, 5.95], [5.67, 7.55, 2.312], [1.941, 8.669, 0.864], [5.079, 3.835, 0.443], [10.175, 1.342, 1.777], [8.198, 0.411, 8.561], [6.795, 1.766, 6.696], [9.766, 1.339, 4.5], [0.628, 5.014, 7.965], [8.877, 6.052, 9.151], [0.201, 3.25, 9.981], [9.708, 2.611, 7.912], [9.062, 8.772, 3.99], [5.436, 6.292, 4.765], [2.643, 4.086, 10.37], [1.852, 0.999, 5.013], [0.362, 6.704, 3.01], [0.959, 6.29, 5.386]], "Si": [[1.116, 4.219, 0.276], [7.706, 4.942, 9.158], [1.403, 7.257, 4.125], [5.527, 2.789, 6.719], [0.373, 3.447, 8.32], [3.306, 10.686, 9.096]], "Zr": [[2.432, 2.706, 5.987], [7.886, 3.816, 2.882], [6.195, 10.653, 9.392], [9.158, 10.638, 3.071], [8.195, 8.312, 5.773], [7.09, 5.428, 5.848], [3.504, 0.596, 3.617], [4.388, 4.71, 9.421], [8.934, 1.795, 9.932], [0.545, 2.367, 3.327]]}}, "run_times": ["melt and quench on the learned potential PET-MAD-S 1.6 (with VASP's single points, to correct its pressure), 6 runs (99 to 102 atoms): 5,488 to 7,656 s each on 4 vCPUs (Intel Xeon).", "r²SCAN+rVV10 relaxation in VASP, 6 runs (99 to 102 atoms): 289 to 756 s each on 16 vCPUs (AMD EPYC, Intel Xeon).", "r²SCAN response to a field in VASP, 4 runs (99 to 102 atoms): 1,697 to 3,050 s each on 16 vCPUs (AMD EPYC).", "r²SCAN+rVV10 force constants in VASP, 4 runs (99 to 102 atoms): 503 to 1,190 s each on 16 vCPUs (AMD EPYC, Intel Xeon).", "r²SCAN+rVV10 elastic constants in VASP, 6 runs (99 to 102 atoms): 886 to 1,419 s each on 16 vCPUs (AMD EPYC).", "HSE06 levels in VASP, 4 runs (99 to 102 atoms): 254 to 330 s each on 16 vCPUs (AMD EPYC).", "r²SCAN optical spectrum in VASP, 4 runs (99 to 102 atoms): 490 to 1,277 s each on 16 vCPUs (AMD EPYC, Intel Xeon)."]}